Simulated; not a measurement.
{"formula": "Cs2TeI2Br4", "space_group": "I4/mmm", "property": "effective masses", "method": {"name": "r²SCAN+rVV10 without spin–orbit coupling or phonons, as the bare bands' conductivity masses, averaged over each edge's carriers at 300 K", "program": "The DFT code and BoltzTraP2 26.3.1", "known_error": "In our tests against HSE06 with spin–orbit coupling, r²SCAN's mean masses were 8% off for the electrons of 12 semiconductors and 13% off for the holes of nine, which were mostly too light."}, "notes": ["A carrier's mass is the harmonic mean over directions.", "The distance to the next band is the least at one k-point, among the states within 0.1 eV of the edge.", "Spin–orbit coupling on its heavy atoms can change the masses markedly.", "Coordinates of k are in the reciprocal axes of the conventional cell.", "The remaining notes are on the crystal's structure and ground state.", "The gap of a halide in r²SCAN+rVV10 is typically 25 to 35% too narrow, by our tests.", "With spin–orbit coupling a gap in r²SCAN+rVV10 is usually too narrow, so it needn't be nearer the real one than the gap without."], "values": {"electron_mass_mₑ": 0.37, "electron_masses_by_direction_mₑ": {"in the ab plane": 0.47, "along c": 0.26}, "electron_density_of_states_mass_mₑ": 0.94, "effective_density_of_conduction_states_at_300_K_per_cm3": 2.3e+19, "conduction_bottom_at": "zone-boundary point k = (0.5, 0, 0.5)", "distance_to_the_next_conduction_band_eV": 1.1, "hole_mass_mₑ": 1.0, "hole_masses_by_direction_mₑ": {"in the ab plane": 1.6, "along c": 0.6}, "hole_density_of_states_mass_mₑ": 1.2, "effective_density_of_valence_states_at_300_K_per_cm3": 3.2e+19, "valence_top_at": "zone-boundary point k = (0, 0, 1)", "distance_to_the_next_valence_band_eV": 0.79}, "structure": {"cell": {"a": 7.948, "c": 11.041}, "sites": [["Cs", "4d", 0, 0.5, 0.25], ["Te", "2a", 0, 0, 0], ["I", "4e", 0, 0, 0.2658], ["Br", "8h", 0.242, 0.242, 0]], "relaxed_in": "r²SCAN+rVV10", "starting_structure": "a calculated one from the Open Quantum Materials Database"}, "ground_state": {"method": "r²SCAN+rVV10", "program": "dft", "energy_above_hull_meV_per_atom": 8, "magnetic_order": "none"}, "notes_on_the_results": {"notes": ["The remaining notes are on the crystal's structure and ground state.", "The crystal's relaxation began in space group I4/m with 9 atoms in the primitive cell, and ended within 0.03 Å of the higher symmetry of space group I4/mmm."]}, "run_times": {"this_property": ["r²SCAN+rVV10 single point with band energies (9 atoms, 3×3×3 k-mesh, bands at 26 k-points): 12 s on 4 vCPUs (AMD EPYC).", "r²SCAN+rVV10 single point with band energies, 5 runs (9 atoms, 3×3×3 k-mesh): from 7 s (bands at 263 k-points) to 13 s (bands at 320 k-points) on 16 vCPUs, summing to 48 s.", "BoltzTraP2, band interpolation and Boltzmann transport (9 atoms, 3 bands, 694 irreducible k-points): 14 s on 4 vCPUs (AMD EPYC).", "Together these used 15 vCPU-minutes."]}}